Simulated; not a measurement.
{"formula": "MgSiF6", "space_group": "R-3", "property": "Seebeck coefficient against doping and temperature", "of": {"carriers": "electrons"}, "method": {"name": "Boltzmann equation at a constant relaxation time, on HSE06's bands with spin–orbit coupling, as our own script fitted them to its levels and r²SCAN's", "program": "The DFT code and BoltzTraP2 26.3.1", "known_error": "In our only tests with gaps over 1 eV in r²SCAN, on three oxides and TiCoSb, whose gaps reach 2.2 eV, it fell short of all 14 measured coefficients, typically by a third."}, "notes": ["BoltzTraP2 interpolated the bands from 128 k-points that symmetry leaves distinct, and misses further points near the edges by about 1 meV.", "Each mass is that of one parabolic band with as many electrons and the same conductivity or Seebeck coefficient.", "The values without an axis are for grains of all orientations side by side.", "While one sign of carrier conducts, the coefficient depends on how the relaxation time changes with energy, and not on its length. The second set of values has scattering in proportion to the density of states, which in doped crystals missed measurements by more, nearly always falling short, and sometimes had the wrong sign.", "The highest power factor is sought among the dopings of 10¹⁷ to 10²¹ per cm³ that give the coefficient the carriers' own sign, and leave the Fermi level within 0.5 eV of the gap.", "Doping only moves the Fermi level in the static crystal's bands, which is crude at 10²¹ per cm³. Phonon drag and polarons are left out, and whether the crystal can be so doped or so heated isn't calculated.", "The remaining notes are on the crystal's structure and ground state.", "The gap of a halide in r²SCAN is typically 25 to 35% too narrow, by our tests."], "caution": "Some of these results are doubtful; see the notes after them.", "structure": {"cell": {"a": 4.945, "c": 12.714}, "sites": [["Mg", "3a", 0, 0, 0], ["Si", "3b", 0, 0, 0.5], ["F", "18f", 0.0287, 0.4235, 0.2434]], "relaxed_in": "r²SCAN", "starting_structure": "a calculated one, made by putting other elements into a structure from the Materials Project or the Crystallography Open Database and relaxing it with the learned potential PET-OMat"}, "values": {"net_doping_per_cm3": [1e+18, 1e+19, 1e+20, 1e+21], "seebeck_coefficient_microvolt_per_K": {"300 K": [-419, -227, -76, null], "600 K": [-508, -312, -134, null], "900 K": [-561, -364, -178, null]}, "seebeck_coefficient_with_scattering_by_density_of_states_microvolt_per_K": {"300 K": [-370, -184, -52, null], "600 K": [-462, -267, -100, null], "900 K": [-514, -318, -138, null]}, "seebeck_coefficient_by_axis_microvolt_per_K": {"a": {"300 K": [-419, -227, -76, null], "600 K": [-508, -312, -135, null], "900 K": [-561, -364, -178, null]}, "c": {"300 K": [-419, -227, -76, null], "600 K": [-508, -312, -134, null], "900 K": [-561, -364, -178, null]}}, "conductivity_over_relaxation_time_1e18_per_ohm_m_s": {"300 K": [0.05, 0.5, 4.9, null], "600 K": [0.049, 0.49, 4.9, null], "900 K": [0.049, 0.49, 4.8, null]}, "conductivity_over_relaxation_time_by_axis_1e18_per_ohm_m_s": {"a": {"300 K": [0.05, 0.5, 4.9, null], "600 K": [0.049, 0.49, 4.8, null], "900 K": [0.048, 0.48, 4.8, null]}, "c": {"300 K": [0.051, 0.5, 5.0, null], "600 K": [0.05, 0.5, 4.9, null], "900 K": [0.049, 0.49, 4.9, null]}}, "fermi_level_above_the_conduction_band_bottom_eV": {"300 K": [-0.06, 0.01, 0.13, null], "600 K": [-0.17, -0.05, 0.12, null], "900 K": [-0.31, -0.13, 0.09, null]}, "conductivity_mass_in_electron_masses": {"300 K": [0.56, 0.57, 0.57, null], "600 K": [0.57, 0.57, 0.58, null], "900 K": [0.58, 0.58, 0.59, null]}, "seebeck_mass_in_electron_masses": {"300 K": [0.56, 0.56, 0.56, null], "600 K": [0.56, 0.56, 0.56, null], "900 K": [0.56, 0.56, 0.57, null]}, "highest_power_factor_over_relaxation_time_1e10_W_per_m_K2_s": {"300 K": 3.1, "600 K": 8.8, "900 K": 16}, "doping_at_that_power_factor_per_cm3": {"300 K": 4e+19, "600 K": 1e+20, "900 K": 2e+20}, "seebeck_coefficient_at_that_power_factor_microvolt_per_K": {"300 K": -129, "600 K": -132, "900 K": -132}, "gap_of_these_bands_eV": 10.39}, "ground_state": {"method": "r²SCAN", "program": "dft", "energy_above_hull_meV_per_atom": 0, "magnetic_order": "none"}, "notes_on_the_results": {"notes": ["The bands are r²SCAN's, corrected by a fit to HSE06's own levels at 62 k-points. Near the edges the fit misses a point that is left out of it by about 2 meV, on average.", "The bands have a gap of 10.39 eV, against a gap of 8.94 eV in r²SCAN with spin–orbit coupling.", "Within 0.3 eV of their bottom, the conduction bands have minima at Γ (one valley).", "A null Seebeck coefficient at one doping is where the Fermi level would lie over 0.5 eV beyond the gap, which wasn't calculated."]}, "run_times": {"this_property": ["r²SCAN+SOC single point with band energies, 3 runs (8 atoms, 100 k-points): from 4 s (bands at 74 k-points) to 9 s (bands at 27 k-points) on 16 vCPUs, summing to 18 s.", "r²SCAN+SOC single point with band energies (8 atoms, 100 k-points, bands at 14 k-points): 16 s on 4 vCPUs (Intel Xeon).", "Gaussian-process model of a hybrid's correction to the bands, 3 runs: 1 to 2 s each on 4 vCPUs (AMD EPYC), summing to 5 s.", "HSE06+SOC single point with band energies, 2 runs (8 atoms, 4×4×4 k-mesh, light settings): 28 s (bands at 20 k-points) and 73 s (bands at 28 k-points) on 16 vCPUs.", "BoltzTraP2, band interpolation and Boltzmann transport (8 atoms, 10 bands, 128 irreducible k-points): 10 s on 4 vCPUs (AMD EPYC).", "BoltzTraP2, band interpolation and search for valleys (8 atoms, 10 bands, 128 irreducible k-points): 4 s on 4 vCPUs (AMD EPYC).", "Together these used 34 vCPU-minutes."]}}